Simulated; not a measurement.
{"formula": "GeSb4Se4", "space_group": "P-3m1", "property": "band gap", "method": {"name": "HSE06, without phonons or spin–orbit coupling, but for the values that name the coupling", "program": "dft", "known_error": "In our tests HSE06 closed several narrow gaps, of up to 0.3 eV, and an optical one of 0.75 eV. A zero can also be false where the real crystal has a lower symmetry."}, "notes": ["The calculation keeps the crystal's symmetry, so it could miss a gap that needs orbitals or charges to order, or atoms to pair.", "The change that spin–orbit coupling makes to the gap is from HSE06 made self-consistent with it.", "A gap that the coupling opens usually lies between inverted bands.", "The remaining notes are on the crystal's structure and ground state.", "The ground state's two gaps alone don't show whether spin–orbit coupling has inverted the bands."], "caution": "The crystal's structure or ground state is in some doubt; see the notes after the results.", "values": {"band_gap_eV": 0.0, "band_gap_with_spin_orbit_eV": 0.2}, "structure": {"cell": {"a": 4.074, "c": 17.023}, "sites": [["Ge", "1a", 0, 0, 0], ["Sb", "2d", "1/3", "2/3", 0.2009], ["Sb", "2d", "1/3", "2/3", 0.5474], ["Se", "2c", 0, 0, 0.2906], ["Se", "2d", "1/3", "2/3", 0.9084]], "relaxed_in": "r²SCAN+rVV10", "starting_structure": "a calculated one, made by putting other elements into a structure from the Materials Project or the Crystallography Open Database and relaxing it with the learned potential PET-OMat"}, "ground_state": {"method": "r²SCAN+rVV10", "program": "dft", "energy_above_hull_meV_per_atom": 36, "band_gap_eV": 0.0, "band_gap_with_spin_orbit_eV": 0.14, "magnetic_order": "none"}, "notes_on_the_results": {"notes": ["The bands touch, cross or nearly do, so any gap is under 0.05 eV.", "The band edges aren't followed once the gap has closed, so how far the bands overlap or have crossed is unknown.", "The remaining notes are on the crystal's structure and ground state.", "The ground state's bands, in r²SCAN+rVV10, touch or overlap only slightly, and that functional can close a real gap."]}, "run_times": {"this_property": ["HSE06 single point with band energies (9 atoms, 98 k-points, bands at 8 k-points): 44 s on 16 vCPUs (AMD EPYC).", "HSE06+SOC single point with band energies, 4 runs (9 atoms, 98 k-points): from 3.5 min (bands at 15 k-points) to 4.0 min (bands at 14 k-points) on 32 vCPUs (AMD EPYC), summing to 15 min.", "Together these used 8.3 vCPU-hours."]}}